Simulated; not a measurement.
{"material": "A free film of tetragonal (P4₂/nmc) HfO2 with (101) faces, 6 layers of cations thick, at its crystal's own lattice, bare, doped with 1 × (2 La for Hf and 1 O vacancy) in the cell", "series": ["A free film of HfO2, 6 layers of cations thick, with 4 in each, at its crystal's own lattice, doped with 1 × (2 La for Hf and 1 O vacancy) in the cell. What changes is the phase and its face.", "A free film of tetragonal (P4₂/nmc) HfO2 with (101) faces, 6 layers of cations thick, at its crystal's own lattice, bare, doped with 1 × (a dopant's neutral group) in the cell. What changes is the dopant.", "A free film of a compound in the phase tetragonal (P4₂/nmc) with (101) faces, 6 layers of cations thick, at its crystal's own lattice, bare, doped with 1 × (2 La for the host's cation and 1 O vacancy) in the cell. What changes is the compound.", "A free film of tetragonal (P4₂/nmc) HfO2 with (101) faces, 6 layers of cations thick, at its crystal's own lattice, with both faces ended alike, doped with 1 × (2 La for Hf and 1 O vacancy) in the cell. What changes is the ending.", "A free film of tetragonal (P4₂/nmc) HfO2 with (101) faces, 6 layers of cations thick, at its crystal's own lattice, bare, doped with 1 × (2 La for Hf and 1 O vacancy) in the cell. What changes is the cell, in which a larger one dilutes the dopants."], "method": "Plane-wave PAW DFT in VASP 6.6.1, with static nuclei and a 600 eV cutoff, on a neutral periodic film of Hf22La2O47 with 14 Å of vacuum and a dipole correction. It was cut from the crystal's r²SCAN+rVV10 structure (indexed on a cell of 3.565, 3.565 and 5.157 Å at 90.0°, 90.0° and 90.0°), with a face of 7.131 × 7.212 Å at 60.4°. Energies are on a 1×2 k-mesh that is shifted off Γ. Levels are on a 2×2 one with Γ, which can miss a band's edge, and so are HSE06's energies, as differences from r²SCAN+rVV10's. One-shot HSE06 is HSE06's energy and levels on r²SCAN+rVV10's orbitals, without self-consistency. There is no vibrational energy, substrate or electrode. The cell has 24 cation sites, 4 in each layer, so the dopants aren't dilute. At each depth the learned potential PET-MAD, with an electrostatic term of ours, searched their sites and surroundings, from the undoped film's r²SCAN+rVV10 structure. The dopants stay in the named layers of cations, or for an anion beside them, and anything that only balances their charge may lie about a layer further. The middle is only 2 layers under a face's, so it isn't the bulk. It is both central layers, which dopants may share, so the sign of the vacuum's step there can depend on which the search took. r²SCAN+rVV10 relaxed the lowest few, with every atom free and steps from PET-MAD, and the other functionals' values are single points on the lowest that keeps the phase, or failing that the lowest. For the solution energy the undoped film takes up 2 cations of hexagonal La2O3 and gives off 2 cations of monoclinic HfO2. By our own mark, a doped film keeps its phase if the bonds of the half of its cations that lie furthest from the dopants are, as vectors, within 0.16 Å of the undoped film's on average.", "known_errors": ["r²SCAN+rVV10's segregation energies, against 4 estimated from annealed surfaces (Y in ZrO2 and Al2O3, Ca in MgO and Mg in Al2O3): 143% off on average (our mark is 50%), and 3 are too large in size; 4 of 4 have the right sign. This missed our marks. Their trends across dopants, and the solution energies, are unchecked.", "The crystals' ionisation energies in HSE06, one-shot or self-consistent, against 9 from photoemission on oxides and GaN: 7% off on average (our mark is 10%), and 3 are too large in size; the changes between them are 71% off (mark 50%), and 24 of 27 go the right way. This missed our marks.", "A search with twice the effort, from another seed, found a lower form, by over 0.05 eV a cell, in 3 of 35 of the dopants' depths that keep their phase. The largest gain was 1.05 eV a cell, or 70% of their mean solution energy.", "In PBEsol, Quantum ESPRESSO's energies for each area differ from VASP's by 1.1% on average, in 82 of our bare films.", "On average over the 348 of our bare HfO2 films that had both, one-shot HSE06 differs from self-consistent HSE06 by 0.3% in the energy for each area, +0.05 eV (+0.6%) in the ionisation energy and +0.13 eV (+2.5%) in the gap.", "Another code, our DFT code, with its own PAW files, puts the polar, antipolar and tetragonal crystals' r²SCAN+rVV10 energies over the monoclinic's within 2.1 meV per cation of VASP's, and within 3.5%.", "A dopant's own empty level may be further off. One-shot gaps are wider than self-consistent ones by 10% in TiO2, 32% in CeO2, and within 5% of them in our other compounds that had both.", "A doped film often has several nearly tied forms, and which is lowest can change the vacuum's step by 1 eV, or as much as its whole size."], "doubts": ["Some of these results are doubtful; see the notes after them."], "thickness_at_the_crystal's_density_nm": 1.76, "segregation_energy_eV_per_La": {"about": "The film's energy with the dopants there, over that with them in its middle.", "in the top layer": {"r²SCAN+rVV10": -0.635, "r²SCAN": -0.545, "PBEsol": -0.562, "LDA": -0.717, "one-shot HSE06": -0.481, "methods_agree_on_the_sign": "yes"}, "in the second layer": {"r²SCAN+rVV10": 0.183, "r²SCAN": 0.237, "PBEsol": 0.114, "LDA": 0.025, "one-shot HSE06": 0.274, "methods_agree_on_the_sign": "too close to tell"}}, "about_the_edges": "Against the vacuum beside each face. The film's own edges are its last filled and first empty levels, wherever in the film they lie.", "the_undoped_film's_own_edges_eV": {"r²SCAN+rVV10": {"top": {"ionisation_energy": 7.16, "electron_affinity": 2.4}, "bottom": {"ionisation_energy": 7.15, "electron_affinity": 2.4}, "gap": 4.76}, "one-shot HSE06": {"top": {"ionisation_energy": 7.91, "electron_affinity": 1.93}, "bottom": {"ionisation_energy": 7.9, "electron_affinity": 1.93}, "gap": 5.97}}, "about_the_sites": "Coordinations are Hoppe's effective ones, with their weighted bond lengths, and charges are Bader's. A vacancy's place is the undoped film's O site that is left over when the others are paired with the doped film's anions. Those often move so that two or more sites share the vacancy, and another of them, a few Å away, could then as well have been given.", "with_the_dopants": {"in the top layer": {"search": "PET-MAD relaxed 804 starts, of which 383 left the phase, and r²SCAN+rVV10 relaxed 5. Of PET-MAD's starts, 8 came from the forms that like dopants or hosts take. The others ended -0.75 (out of the phase), -0.75 (out of the phase), -0.75 (out of the phase) and -0.75 (out of the phase) eV from this one.", "r²SCAN+rVV10_change_in_the_bonds_far_from_them_A": 0.02, "that_change_in_each_layer_from_the_top_A": [0.47, 0.43, 0.11, 0.04, 0.01, 0.01], "solution_energy_eV_per_La": {"r²SCAN+rVV10": -1.115, "r²SCAN": -1.124, "PBEsol": -1.099, "LDA": -1.198, "one-shot HSE06": -1.199, "methods_agree_on_the_sign": "yes"}, "change_from_the_undoped_film_in_the_top's_vacuum_over_the_bottom's_eV": {"r²SCAN+rVV10": -0.52, "r²SCAN": -0.52, "PBEsol": -0.52, "LDA": -0.54}, "the_film's_own_edges_eV": {"r²SCAN+rVV10": {"top": {"ionisation_energy": 6.64, "electron_affinity": 2.08}, "bottom": {"ionisation_energy": 7.16, "electron_affinity": 2.6}, "gap": 4.56}, "one-shot HSE06": {"top": {"ionisation_energy": 7.39, "electron_affinity": 1.62}, "bottom": {"ionisation_energy": 7.91, "electron_affinity": 2.14}, "gap": 5.77}}, "r²SCAN+rVV10_sites": [{"what": "La", "depth_under_the_top_layer_A": -0.06, "coordination": 6.2, "bond_A": 2.411, "bader_charge_e": 2.14}, {"what": "La", "depth_under_the_top_layer_A": -0.04, "distances_to_those_before_A": [3.55], "coordination": 6.4, "bond_A": 2.427, "bader_charge_e": 2.15}, {"what": "O vacancy", "depth_under_the_top_layer_A": 2.2, "distances_to_those_before_A": [4.17, 4.12]}]}, "in the second layer": {"search": "PET-MAD relaxed 806 starts, of which 231 left the phase, and r²SCAN+rVV10 relaxed 4. Of PET-MAD's starts, 10 came from the forms that like dopants or hosts take. The others ended -0.38 (out of the phase), +0.00 and +0.00 eV from this one.", "r²SCAN+rVV10_change_in_the_bonds_far_from_them_A": 0.05, "that_change_in_each_layer_from_the_top_A": [0.53, 0.43, 0.17, 0.07, 0.04, 0.02], "solution_energy_eV_per_La": {"r²SCAN+rVV10": -0.298, "r²SCAN": -0.341, "PBEsol": -0.423, "LDA": -0.455, "one-shot HSE06": -0.444, "methods_agree_on_the_sign": "yes"}, "change_from_the_undoped_film_in_the_top's_vacuum_over_the_bottom's_eV": {"r²SCAN+rVV10": -1.38, "r²SCAN": -1.38, "PBEsol": -1.26, "LDA": -1.25}, "the_film's_own_edges_eV": {"r²SCAN+rVV10": {"top": {"ionisation_energy": 5.78, "electron_affinity": 2.13}, "bottom": {"ionisation_energy": 7.15, "electron_affinity": 3.5}, "gap": 3.65}, "one-shot HSE06": {"top": {"ionisation_energy": 6.53, "electron_affinity": 1.78}, "bottom": {"ionisation_energy": 7.9, "electron_affinity": 3.15}, "gap": 4.75}}, "r²SCAN+rVV10_sites": [{"what": "La", "depth_under_the_top_layer_A": 3.06, "coordination": 7.7, "bond_A": 2.429, "bader_charge_e": 2.14}, {"what": "La", "depth_under_the_top_layer_A": 3.11, "distances_to_those_before_A": [3.55], "coordination": 7.7, "bond_A": 2.415, "bader_charge_e": 2.14}, {"what": "O vacancy", "depth_under_the_top_layer_A": 0.92, "distances_to_those_before_A": [3.99, 4.18]}]}, "in the middle": {"search": "PET-MAD relaxed 396 starts, of which 375 left the phase, and r²SCAN+rVV10 relaxed 2. Of PET-MAD's starts, 12 came from the forms that like dopants or hosts take. None kept it in PET-MAD's first search, so one of DFT's starts had the dopants simply put in the undoped film. The others ended +0.74 (out of the phase) eV from this one.", "r²SCAN+rVV10_change_in_the_bonds_far_from_them_A": 0.51, "that_change_in_each_layer_from_the_top_A": [0.5, 0.48, 0.5, 0.58, 0.58, 0.55], "solution_energy_eV_per_La": {"r²SCAN+rVV10": -0.48, "r²SCAN": -0.578, "PBEsol": -0.537, "LDA": -0.481, "one-shot HSE06": -0.718, "methods_agree_on_the_sign": "yes"}, "change_from_the_undoped_film_in_the_top's_vacuum_over_the_bottom's_eV": {"r²SCAN+rVV10": -0.48, "r²SCAN": -0.48, "PBEsol": -0.43, "LDA": -0.43}, "the_film's_own_edges_eV": {"r²SCAN+rVV10": {"top": {"ionisation_energy": 6.43, "electron_affinity": 2.13}, "bottom": {"ionisation_energy": 6.91, "electron_affinity": 2.61}, "gap": 4.3}, "one-shot HSE06": {"top": {"ionisation_energy": 7.17, "electron_affinity": 1.71}, "bottom": {"ionisation_energy": 7.65, "electron_affinity": 2.19}, "gap": 5.46}}, "r²SCAN+rVV10_sites": [{"what": "La", "depth_under_the_top_layer_A": 9.13, "coordination": 7.9, "bond_A": 2.469, "bader_charge_e": 2.16}, {"what": "La", "depth_under_the_top_layer_A": 6.15, "distances_to_those_before_A": [3.67], "coordination": 7.6, "bond_A": 2.426, "bader_charge_e": 2.16}, {"what": "O vacancy", "depth_under_the_top_layer_A": 9.6, "distances_to_those_before_A": [4.11, 4.03]}]}}, "r²SCAN+rVV10_structure_with_the_dopants_in_the_top_layer": {"cell_A": [[7.131, 0.0, 0.0], [3.565, 6.269, 0.0], [0.0, 0.0, 30.6]], "fractional_positions": {"O": "0.6017 0.2918 0.7709; 0.6376 0.7191 0.7660; 0.1286 0.7064 0.7624; 0.0891 0.3071 0.7581; 0.7818 0.9137 0.7093; 0.3155 0.8648 0.7017; 0.7350 0.4513 0.7013; 0.3493 0.4329 0.6977; 0.9607 0.5858 0.6627; 0.9481 0.0761 0.6552; 0.4690 0.0751 0.6526; 0.1158 0.2585 0.6156; 0.6118 0.7178 0.6140; 0.5843 0.3332 0.6137; 0.1669 0.7206 0.6132; 0.7754 0.9448 0.5747; 0.2801 0.9421 0.5663; 0.2938 0.3899 0.5605; 0.8127 0.3931 0.5598; 0.4479 0.6004 0.5241; 0.9375 0.6254 0.5215; 0.9641 0.0481 0.5147; 0.4871 0.0484 0.5143; 0.1123 0.2726 0.4749; 0.6131 0.2750 0.4746; 0.6397 0.7107 0.4673; 0.1471 0.7127 0.4668; 0.7827 0.9320 0.4283; 0.2802 0.9394 0.4273; 0.3093 0.3761 0.4187; 0.8133 0.3764 0.4185; 0.4498 0.5981 0.3795; 0.9502 0.5992 0.3794; 0.9778 0.0396 0.3717; 0.4807 0.0406 0.3714; 0.1188 0.2606 0.3314; 0.6181 0.2634 0.3309; 0.6458 0.7071 0.3235; 0.1455 0.7072 0.3234; 0.2872 0.9244 0.2856; 0.7860 0.9256 0.2852; 0.3144 0.3683 0.2781; 0.8159 0.3689 0.2780; 0.4559 0.5864 0.2353; 0.9551 0.5888 0.2350; 0.9795 0.0413 0.2292; 0.4768 0.0414 0.2291", "Hf": "0.4514 0.5798 0.7413; 0.9235 0.6029 0.7342; 0.7976 0.8996 0.6413; 0.8027 0.4072 0.6368; 0.2793 0.9359 0.6361; 0.2883 0.4056 0.6354; 0.6231 0.7459 0.5432; 0.6253 0.2483 0.5431; 0.1289 0.7466 0.5431; 0.1273 0.2424 0.5406; 0.9602 0.5780 0.4477; 0.4632 0.5720 0.4470; 0.4624 0.0768 0.4468; 0.9594 0.0767 0.4467; 0.2988 0.9010 0.3527; 0.7998 0.8990 0.3520; 0.2960 0.4058 0.3506; 0.7969 0.4060 0.3506; 0.6359 0.2274 0.2593; 0.1382 0.2228 0.2590; 0.6303 0.7388 0.2559; 0.1296 0.7387 0.2559", "La": "0.4467 0.0974 0.7412; 0.9504 0.0853 0.7407"}}, "notes_on_the_results": {"doubts": ["The film with the dopants in the top layer is only metastable. Another, in which the bonds far from them change by 0.49 Å, lies 0.75 eV a cell lower in r²SCAN+rVV10. No barrier towards the lower film was calculated, so this one may only rest on a shoulder on the way there.", "The film with the dopants in the second layer is only metastable. Another, in which the bonds far from them change by 0.49 Å, lies 0.38 eV a cell lower in r²SCAN+rVV10. No barrier towards the lower film was calculated, so this one may only rest on a shoulder on the way there.", "PET-MAD hasn't shown that the film with the dopants in the second layer returns to its phase with the host's own atoms put back, so its values may include a lasting rearrangement of the host.", "No film that was relaxed with the dopants in the middle keeps its phase: the bonds far from them change by 0.51 Å. So the values there, and the segregation energies that count from them, include that rearrangement of the film, and depend on the search.", "The undoped film may have such a lower form too, whether or not its own record has found one, so this doesn't show that the dopants cause it."]}, "run_times": ["a crystal's r²SCAN+rVV10 relaxation in VASP, with steps from PET-MAD, 2 runs (5 to 12 atoms): 264 to 461 s each on 8 vCPUs (AMD EPYC).", "a search of the faces with the learned potential PET-MAD, 2 runs (72 atoms): 217 to 561 s each on 16 vCPUs (AMD EPYC).", "a film's r²SCAN+rVV10 relaxation in VASP, with steps from PET-MAD, 34 runs (71 to 72 atoms): 831 to 8,890 s each on 16 vCPUs (AMD EPYC, Intel Xeon).", "a search of the dopants' sites with the learned potential PET-MAD, 12 runs (71 atoms): 294 to 1,578 s each on 32 vCPUs (AMD EPYC, Intel Xeon).", "a search of the dopants' sites with the learned potential PET-MAD, 6 runs (71 atoms): 118 to 271 s each on 8 vCPUs (AMD EPYC).", "a film's single points in VASP, in r²SCAN+rVV10, r²SCAN, PBEsol and the LDA, with Bader's charges by critic2, 4 runs (71 to 72 atoms): 1,618 to 2,876 s each on 16 vCPUs (AMD EPYC).", "a film's one-shot HSE06 single point in VASP, after one in r²SCAN+rVV10, 4 runs (71 to 72 atoms): 877 to 1,855 s each on 32 vCPUs (AMD EPYC, Intel Xeon).", "a crystal's single points in VASP, in r²SCAN+rVV10, r²SCAN, PBEsol and the LDA, with Bader's charges by critic2, 2 runs (5 to 12 atoms): 186 to 244 s each on 8 vCPUs (AMD EPYC).", "a crystal's one-shot HSE06 single point in VASP, after one in r²SCAN+rVV10, 3 runs (5 to 12 atoms): 135 to 234 s each on 8 vCPUs (AMD EPYC).", "a crystal's r²SCAN+rVV10 relaxation in VASP, with steps from PET-MAD (12 atoms): 473 s on 16 vCPUs (AMD EPYC).", "a crystal's single points in VASP, in r²SCAN+rVV10, r²SCAN, PBEsol and the LDA, with Bader's charges by critic2 (12 atoms): 176 s on 16 vCPUs (AMD EPYC).", "a film's relaxation in VASP, with steps from PET-MAD, with no result: 3,034 s on 16 vCPUs (AMD EPYC)."]}